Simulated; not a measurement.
{"formula": "AlAs", "space_group": "P6_3mc", "property": "point defect", "of": {"defect": "As vacancy"}, "method": {"name": "r²SCAN supercell at one k-point, searched from several starting structures in PBEsol, corrected for its size, and set against HSE06's band edges", "program": "VASP 6.6.1, with our DFT code for the band edges and the permittivity, and pydefect 0.10.1 for the correction", "known_error": "Seven anion vacancies' levels were 0.6 eV from measured ones on average; formation energies were 0.5 eV off for Schottky and Frenkel pairs, nearly all in halides, and a like calculation of neutral oxygen vacancies was 0.8 eV off."}, "notes": ["Charges from +3 to −3 were calculated, in a supercell of 48 atoms whose images lie 10.4 Å apart. There, at one mean-value k-point, away from Γ, VASP relaxed 20 defect structures with PBEsol, and then, with r²SCAN, the best at each charge that the defect held. A relaxation stops, often at its first step in the second functional, once it is predicted to gain under 4 meV more in the first or 8 meV in the second, and that gain is counted. One that runs out of steps may have up to 50 meV left. The size correction (after Kumagai and Oba) uses a static permittivity of 10.0 to 10.7 by axis.", "The remaining notes are on the crystal's structure and ground state.", "The gap in r²SCAN is typically 20 to 30% too narrow, by our tests."], "caution": "Some of these results are doubtful; see the notes after them.", "values": {"host_band_gap_eV": 2.39, "stable_charges": [3, 1, 0, -1, -2, -3], "further_charges_may_be_stable": true, "transition_levels": [{"charges": "+3/+1", "above_valence_band_eV": 0.18, "below_conduction_band_eV": 2.21}, {"charges": "+1/0", "above_valence_band_eV": 1.25, "below_conduction_band_eV": 1.14}, {"charges": "0/-1", "above_valence_band_eV": 1.32, "below_conduction_band_eV": 1.07}, {"charges": "-1/-2", "above_valence_band_eV": 1.97, "below_conduction_band_eV": 0.42}, {"charges": "-2/-3", "above_valence_band_eV": 2.01, "below_conduction_band_eV": 0.38}], "formation_energy_with_fermi_level_at_valence_band_top_eV": {"+3": 1.72, "+2": 1.98, "+1": 2.08, "0": 3.34, "-1": 4.66, "-2": 6.63, "-3": 8.64}, "formation_energy_with_fermi_level_in_mid_gap_eV": 3.28, "growth_for_these_energies": {"favours_the_defect": "most", "chemical_potentials_from_elements_at_0_K_eV": {"As": -1.24}, "in_equilibrium_with": ["elemental Al"]}, "opposite_growth": {"chemical_potentials_from_elements_at_0_K_eV": {"As": 0.0}, "in_equilibrium_with": ["elemental As"], "adds_to_formation_energy_eV": 1.24}, "unpaired_electrons": {"+3": 0, "+1": 0, "0": 1, "-1": 0, "-2": 1, "-3": 0}, "capture_of_a_carrier": {"charge_before": 0, "captures": "hole", "zero_phonon_line_eV": 1.25, "relaxation_energy_eV": 0.53, "mean_phonon_energy_meV": 25, "huang_rhys_factor": 21.3, "classical_barrier_to_nonradiative_capture_eV": 0.24, "emission_peak_if_radiative_eV": 0.72, "emission_width_at_300_K_eV": 0.4}}, "structure": {"cell": {"a": 4.007, "c": 6.586}, "sites": [["Al", "2b", "1/3", "2/3", 0], ["As", "2b", "1/3", "2/3", 0.3744]], "relaxed_in": "r²SCAN", "starting_structure": "a calculated one from the Alexandria database"}, "ground_state": {"method": "r²SCAN", "program": "our DFT code", "energy_above_hull_meV_per_atom": 6, "magnetic_order": "none"}, "notes_on_the_results": {"notes": ["Aligned by the mean electrostatic potential, HSE06's valence-band top lies 0.22 eV below r²SCAN's, and its conduction-band bottom 0.05 eV above r²SCAN's, whose gap is 2.12 eV with the supercell's settings. Unless it is said below, a deep level stays put while those edges move, so its depth changes by that edge's shift.", "The level (+3/+1) takes more than one electron at once, but there the charge +2 lies 0.08 eV higher, so near that a negative U isn't shown.", "At a charge of +3, its 4 nearest Al (at first 2.46 Å away) move about 0.6 Å outwards. At a charge of +1, its 4 nearest Al (at first 2.46 Å away) move by up to 0.3 Å outwards and 0.2 Å inwards. At a charge of 0, with one unpaired electron and 45% of the atoms' spin on three Al, its 4 nearest Al (at first 2.46 Å away) move about 0.25 Å inwards. At a charge of −1, its 4 nearest Al (at first 2.46 Å away) move about 0.35 Å inwards. At a charge of −2, with one unpaired electron and 48% of the atoms' spin on two Al and one As, one Al atom nearby moves 1.1 Å towards the site, and then has 3 Al at 2.72 to 2.96 Å and 3 As at 2.75 to 2.83 Å.", "At a charge of 0 the defect can capture a hole from the valence-band top, which frees 1.25 eV. The atoms then move, by 4.4 amu^½ Å in mass-weighted distance, and give 0.53 eV to phonons, so the emission peaks at 0.72 eV. Of that relaxation, 0.04 eV is the correction for the cell's size, mostly for the ions' polarisation beyond it. The motion and its forces are only those within the cell. By the forces that set off that motion, the phonons' mean energy is 25 meV, and so the Huang–Rhys factor is 21. That makes the band 0.27 eV wide at half its height in the cold, and 0.40 eV at 300 K. The two states' parabolas cross 0.24 eV up, which is the classical barrier to capture without light. Any error in HSE06's gap passes into these energies. Stiff modes rule the phonons' mean energy, so the Huang–Rhys factor is a lower bound. In our tests in GaN, this method's emission peaks were 0.15 to 0.9 eV too low.", "That near the valence-band top, and at so high a charge, (+3/+1) may not lie in the gap at all, given the error of the correction for the cell's size.", "The size correction reaches 2.0 eV, so the energy at a charge of −3 is less sure. The level (+3/+1) lies inside r²SCAN's own valence band, and would leave the gap if it moved with that edge to HSE06's. The charges 0 and −2 are stable by 0.03 eV at most, which is within this method's error, so they may not all be stable. Its structure at a charge of −3 isn't described here, and may differ by bonds that are broken or made. Only the nearest neighbours are listed, so longer bonds may be left out.", "The remaining notes are on the crystal's structure and ground state.", "The crystal lies 6 meV per atom above another structure of this formula, a measured one (COD 1540257) in space group F-43m."]}, "run_times": {"this_property": ["Our DFT code, r²SCAN single point (4 atoms, 144 k-points): 5 s on 4 vCPUs (Intel Xeon).", "Our DFT code, HSE06 single point with band energies (4 atoms, 144 k-points, bands at 1 k-point): 11 s on 16 vCPUs (Intel Xeon).", "Our DFT code, r²SCAN single point with band energies (4 atoms, 245 k-points, bands at 4 k-points): 6 s on 4 vCPUs (Intel Xeon).", "Our DFT code, r²SCAN DFPT Γ-point phonons, permittivity and Born charges with their ground state (4 atoms, 196 k-points, 600-point k-mesh for the density and further k-points of its own for the field's response): 38 s on 4 vCPUs (AMD EPYC).", "pydefect, finite-size charge corrections, 25 runs: 2 to 4 s each on 4 vCPUs, summing to 59 s.", "Its runs, timed or not, include those on the perfect crystal, and any on an element, but not those behind its hull of competing phases."]}}